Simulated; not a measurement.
{"formula": "Fe8N", "space_group": "I4/mmm", "property": "surface energy and work function", "of": {"face": "(1 1 0)", "terminations": ["4 Fe, with Fe4N at 2.02 Å beneath it as cut", "Fe4N, with 4 Fe at 2.02 Å beneath it as cut"]}, "method": {"name": "r²SCAN on a slab", "program": "dft", "known_error": "In our r²SCAN tests on four faces of Fe and Ni, work functions were 0.25 to 1.0 eV too low, and Fe's mean surface energy matched measurement; other magnets' are untested."}, "notes": ["The slab was started in the crystal's magnetic order, and no other was tried at the face.", "The surface stress is rough: in our test on one face of a metal, it went from 0.8 to 1.9 N/m with the mesh and the thickness.", "The moments are sizes, for each element's outermost atoms, however deep those lie. Each is within a sphere whose radius is about 0.4 of its atom's shortest bond, so a change in that bond at the face changes the value by that alone.", "The cut breaks 56.1 Fe–Fe (2.44 to 2.88 Å) and 4.0 Fe–N (1.95 Å) bonds per nm², for the two new faces together.", "The slab's two sides differ, so its energy and stress are their means, and any pair of numbers is in the order of the terminations.", "The slab is bare and stoichiometric. A learned potential (PET-OMat) chose its cut and starting positions, from which r²SCAN relaxed it, with its middle held. A reconstruction may have been missed, and no other thickness was tried.", "The remaining notes are on the crystal's structure and ground state.", "r²SCAN can give a metal moments that are too large, or that the real one lacks, and can choose the wrong order."], "values": {"mean_surface_energy_J_per_m2": 2.24, "work_function_eV": [4.78, 4.68], "mean_tensile_surface_stress_averaged_over_directions_N_per_m": 1.6, "outer_atoms_move_out_from_slab_middle_A": [{"Fe": -0.02}, {"Fe": -0.07, "N": 0.24}], "moment_within_spheres_of_topmost_atoms_μB": [{"Fe": 3.08}, {"Fe": 2.71}], "their_moment_within_spheres_in_the_crystal_μB": [{"Fe": {"least": 2.56, "greatest": 3.02}}, {"Fe": 2.49}]}, "structure": {"cell": {"a": 5.72, "c": 6.173}, "sites": [["Fe", "4d", 0, 0.5, 0.25], ["Fe", "4e", 0, 0, 0.2985], ["Fe", "8h", 0.2409, 0.2409, 0], ["N", "2a", 0, 0, 0]], "relaxed_in": "r²SCAN", "starting_structure": "a calculated one from the Materials Project", "slab": {"atoms": 27, "thickness_A": 12.1, "surface_cell": {"a": 5.09, "b": 5.09, "gamma": 105.3}}}, "ground_state": {"method": "r²SCAN", "program": "dft", "energy_above_hull_meV_per_atom": 0, "magnetic_order": "ferromagnetic"}, "run_times": {"this_property": ["The learned potential PET-OMat, first guess at the structure, which DFT may not use (9 atoms): 12 s on 4 vCPUs (AMD EPYC).", "The learned potential PET-OMat, screening and relaxations of candidate slabs, 3 runs (at most 96 atoms): from 38 s (1 face) to 3.0 min (12 faces) on 16 vCPUs, summing to 4.4 min.", "r²SCAN relaxation in a fixed cell, 6 runs (spin-polarised, cell with vacuum): from 62 s (36 atoms, 49 k-points, 5 steps) to 3.8 min (72 atoms, 25 k-points, 6 steps) on 16 vCPUs (AMD EPYC), summing to 14 min.", "r²SCAN single point, 11 runs (spin-polarised): from 42 s (9 atoms, 2,100 k-points) to 5.6 min (72 atoms, 49 k-points, cell with vacuum) on 16 vCPUs (AMD EPYC), summing to 25 min.", "Together these used 12 vCPU-hours.", "These runs were for 6 cuts of its faces together."]}}